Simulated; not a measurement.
{"formula": "Ga2S3", "space_group": "Cc", "property": "Pockels effect", "method": {"name": "r²SCAN perturbation theory for χ⁽²⁾, the Raman tensors, the Born charges and the vibrations at Γ, in a clamped cell at 0 K and at low optical frequency", "program": "The DFT code, with our own scripts for combining those by Veithen, Gonze and Ghosez's formula", "known_error": "In our tests on ten bulk crystals with gaps over 1.5 eV in r²SCAN, a main entry was typically 16% from the measured one and 0.6 to 1.3 times it, but three or four times off against films of AlN and GaN, and other entries were rougher."}, "notes": ["r is in Voigt's notation, with x along a, y along b and z normal to both. Symmetry gives the entries that aren't listed, and all change sign in the inverted crystal.", "Each largest value is over all polarisations of the light and directions of the field. The field's sense, which isn't given, is the one that makes r positive, and its parts' signs follow that.", "A field E changes the refractive index n by −n³rE/2.", "The electrons' and the ions' parts are given for the six largest entries only.", "The remaining notes are on the crystal's structure and ground state.", "The gap in r²SCAN is typically 20 to 30% too narrow, by our tests."], "structure": {"cell": {"a": 11.254, "b": 6.458, "c": 7.059, "beta": 121.07}, "sites": [["Ga", "4a", 0, 0.0664, 0], ["Ga", "4a", 0.1591, 0.4023, 0.4903], ["S", "4a", 0.0303, 0.4128, 0.1076], ["S", "4a", 0.2021, 0.0893, 0.6343], ["S", "4a", 0.3631, 0.413, 0.117]], "relaxed_in": "r²SCAN", "starting_structure": "a measured one from the Crystallography Open Database"}, "values": {"largest_r_pm_per_V": 4.32, "largest_n3r_pm_per_V": 56.2, "largest_n3r_over_the_permittivity_along_the_field_pm_per_V": 5.02, "of_the_largest_r": {"light_polarised": "at θ = 7° from z and φ = 0° from x", "field": "at θ = 16° from z and φ = 180° from x", "electrons_part_pm_per_V": 2.36, "ions_part_pm_per_V": 1.95, "clamped_permittivity_along_the_field": 11.6, "vibrations_that_give_most": [{"frequency_cm-1": 89, "part_pm_per_V": 1.62, "kinetic_energy": "70% on S and 30% on Ga"}, {"frequency_cm-1": 304, "part_pm_per_V": -0.82, "kinetic_energy": "72% on S and 28% on Ga"}, {"frequency_cm-1": 226, "part_pm_per_V": 0.73, "kinetic_energy": "86% on S and 14% on Ga"}]}, "of_the_largest_n3r_over_the_permittivity": {"light_polarised": "at θ = 2° from z and φ = 0° from x", "field": "at θ = 7° from z and φ = 0° from x", "refractive_index": 2.356, "r_pm_per_V": 4.03, "electrons_part_pm_per_V": 2.43, "ions_part_pm_per_V": 1.6, "clamped_permittivity_along_the_field": 10.5, "vibrations_that_give_most": [{"frequency_cm-1": 89, "part_pm_per_V": 1.37, "kinetic_energy": "70% on S and 30% on Ga"}, {"frequency_cm-1": 304, "part_pm_per_V": -0.73, "kinetic_energy": "72% on S and 28% on Ga"}]}, "r_pm_per_V": {"r33": 4.13, "r13": -2.74, "r51": -1.52, "r23": -1.18, "r42": -1.12, "r31": -0.8, "r53": 0.54, "r11": 0.53, "r62": 0.09, "r21": 0.06}, "electrons_parts_pm_per_V": {"r33": 2.42, "r13": -1.1, "r51": -1.07, "r23": -0.78, "r42": -0.76, "r31": 0.2}, "ions_parts_pm_per_V": {"r33": 1.71, "r13": -1.64, "r51": -0.45, "r23": -0.4, "r42": -0.36, "r31": -0.99}, "refractive_indices_for_light_polarised": {"at θ = 67° from z and φ = 0° from x": 2.307, "along b": 2.338, "at θ = 23° from z and φ = 180° from x": 2.367}}, "ground_state": {"method": "r²SCAN", "program": "dft", "energy_above_hull_meV_per_atom": 0, "magnetic_order": "none"}, "notes_on_the_results": {"notes": ["The electrons' response keeps r²SCAN's own gap, which is about 2.3 eV on its k-mesh, though a mesh can miss the band edges. The cell is clamped, as above its acoustic resonances, so the part that a piezoelectric strain adds is left out.", "The product n³r is largest for about the same light and field as r."]}, "run_times": {"this_property": ["r²SCAN DFPT Raman tensors and χ⁽²⁾ with their ground state (10 atoms, 4×4×4 k-mesh, 6×6×6 k-mesh for the field's response in a reduced basis): 18 min on 16 vCPUs (AMD EPYC).", "r²SCAN DFPT Γ-point phonons, permittivity and Born charges with their ground state (10 atoms, 72 k-points, 192-point k-mesh for the field's response in a reduced basis): 3.8 min on 16 vCPUs (AMD EPYC).", "Together these used 5.8 vCPU-hours."]}}